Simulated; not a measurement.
{"formula": "CaMgZnF6", "space_group": "P-31c", "property": "Seebeck coefficient against doping and temperature", "of": {"carriers": "holes"}, "method": {"name": "Boltzmann equation at a constant relaxation time, on HSE06's bands with spin–orbit coupling, as our own script fitted them to its levels and r²SCAN's", "program": "The DFT code and BoltzTraP2 26.3.1", "known_error": "In our only tests with gaps over 1 eV in r²SCAN, on three oxides and TiCoSb, whose gaps reach 2.2 eV, it fell short of all 14 measured coefficients, typically by a third. Our checks add no k-points between the lines that a note describes, so a value can occasionally be off by several times what they show, above all where many bands cross near an edge, as in a supercell."}, "notes": ["Each mass is that of one parabolic band with as many holes and the same conductivity or Seebeck coefficient.", "The values without an axis are for grains of all orientations side by side.", "While one sign of carrier conducts, the coefficient depends on how the relaxation time changes with energy, and not on its length. The second set of values has scattering in proportion to the density of states, which in doped crystals missed measurements by more, nearly always falling short, and sometimes had the wrong sign.", "Doping only moves the Fermi level in the static crystal's bands, which is crude at 10²¹ per cm³. Phonon drag and polarons are left out, and whether the crystal can be so doped or so heated isn't calculated.", "The remaining notes are on the crystal's structure and ground state.", "The gap of a halide in r²SCAN is typically 25 to 35% too narrow, by our tests."], "caution": "Some of these results are doubtful; see the notes after them.", "structure": {"cell": {"a": 5.21, "c": 9.728}, "sites": [["Ca", "2b", 0, 0, 0], ["Mg", "2c", "1/3", "2/3", 0.25], ["Zn", "2d", "2/3", "1/3", 0.25], ["F", "12i", 0.0066, 0.3568, 0.1385]], "relaxed_in": "r²SCAN", "starting_structure": "a calculated one from the Alexandria database"}, "values": {"net_doping_per_cm3": [1e+18, 1e+19, 1e+20, 1e+21], "seebeck_coefficient_microvolt_per_K": {"300 K": [820, 621, 423, 229], "600 K": [880, 681, 483, 284], "900 K": [897, 699, 500, 301]}, "seebeck_coefficient_with_scattering_by_density_of_states_microvolt_per_K": {"300 K": [743, 544, 347, 158], "600 K": [846, 648, 450, 254], "900 K": [883, 684, 486, 288]}, "seebeck_coefficient_by_axis_microvolt_per_K": {"a": {"300 K": [819, 621, 423, 229], "600 K": [879, 681, 482, 284], "900 K": [897, 698, 500, 300]}, "c": {"300 K": [null, null, null, null], "600 K": [null, null, null, null], "900 K": [null, null, null, null]}}, "conductivity_over_relaxation_time_1e18_per_ohm_m_s": {"300 K": [0.0018, 0.018, 0.17, 1.6], "600 K": [0.00092, 0.0091, 0.091, 0.87], "900 K": [0.00065, 0.0065, 0.064, 0.63]}, "conductivity_over_relaxation_time_by_axis_1e18_per_ohm_m_s": {"a": {"300 K": [0.0022, 0.022, 0.22, 2.0], "600 K": [0.0011, 0.011, 0.11, 1.1], "900 K": [0.0008, 0.008, 0.08, 0.78]}, "c": {"300 K": [null, null, null, null], "600 K": [null, null, null, null], "900 K": [null, null, null, null]}}, "fermi_level_below_the_valence_band_top_eV": {"300 K": [-0.19, -0.13, -0.07, -0.01], "600 K": [-0.45, -0.33, -0.21, -0.09], "900 K": [-0.71, -0.53, -0.35, -0.17]}, "conductivity_mass_in_electron_masses": {"300 K": [16, 16, 16, 18], "600 K": [31, 31, 31, 32], "900 K": [44, 44, 44, 45]}, "seebeck_mass_in_electron_masses": {"300 K": [12, 12, 12, 12], "600 K": [9.9, 9.9, 9.9, 9.7], "900 K": [7.6, 7.6, 7.6, 7.4]}, "highest_power_factor_over_relaxation_time_1e10_W_per_m_K2_s": {"300 K": 8.3, "600 K": 7.1, "900 K": 5.7}, "doping_at_that_power_factor_per_cm3": {"300 K": 1e+21, "600 K": 1e+21, "900 K": 1e+21}, "seebeck_coefficient_at_that_power_factor_microvolt_per_K": {"300 K": 229, "600 K": 284, "900 K": 301}, "gap_of_these_bands_eV": 8.08}, "ground_state": {"method": "r²SCAN", "program": "dft", "energy_above_hull_meV_per_atom": 21, "magnetic_order": "none"}, "notes_on_the_results": {"notes": ["The holes are so heavy that they may hop rather than move in bands, which the calculation assumes.", "The bands are r²SCAN's, corrected by a fit to HSE06's own levels at 38 k-points. Near the edges the fit misses a point that is left out of it by about 1 meV, on average.", "The bands have a gap of 8.08 eV, against a gap of 6.35 eV in r²SCAN with spin–orbit coupling.", "Within 0.3 eV of their top, the valence bands have maxima at a point near k = (0.33, 0.33, 0.44) (2 valleys), at Γ (one valley, shared by 2 bands, 0.02 eV lower), at K (2 valleys, 0.04 eV lower) and at A (one valley, shared by 2 bands, 0.07 eV lower). Here k is in the reciprocal axes of the conventional cell. Valleys with a barrier of under 15 meV between them count as one. Where two bands cross, the interpolation can make the crossing look like a valley.", "The sums count the calculated bands' states within 1.2 eV of the band edges, with BoltzTraP2's limit on the Fermi function's argument (fd._FD_XMAX) set to 60. For the second set, our script finds the mean squared velocity at each energy in bins of 0.005 meV, on up to eight randomly shifted k-meshes.", "BoltzTraP2 interpolated the bands from 150 k-points that symmetry leaves distinct, and misses further points near the edges by about 1 meV. The crystal's lattice planes lie up to 9.7 Å apart, so each k-point near a band edge was put on a line of 16 across the zone, at right angles to those planes. As a check, the sums were repeated with lines of half as many, and with a Fourier series that is smoother from one line to the next, each time with other random shifts. That changes the given tables of Seebeck coefficients and conductivities by 2% or less, with a coefficient's size taken as at least 86 μV/K and at most 500. Any that it changes by over 5%, or doesn't give, is null, as is an axis's coefficient wherever its conductivity is. So is any mass or power factor that rests on one, or itself changes by over 10%, or whose best doping isn't settled.", "The highest power factor is sought among the dopings of 10¹⁷ to 10²¹ per cm³ that give the coefficient the carriers' own sign, and leave the Fermi level within 0.5 eV of the gap. At 300, 600 and 900 K it is still rising at one of those limits."]}, "run_times": {"this_property": ["r²SCAN+SOC single point with band energies, 3 runs (18 atoms, 48 k-points): from 12 s (bands at 8 k-points) to 24 s (bands at 48 k-points) on 16 vCPUs (AMD EPYC), summing to 56 s.", "Gaussian-process model of a hybrid's correction to the bands, 3 runs: 2 s each on 4 vCPUs (AMD EPYC), summing to 6 s.", "HSE06+SOC single point with band energies, 4 runs (18 atoms, 32 k-points, light settings): from 1.8 min to 2.4 min (both of those: bands at 9 k-points) on 32 vCPUs (AMD EPYC), summing to 7.8 min.", "r²SCAN+SOC single point with band energies, 2 runs (18 atoms, 48 k-points, bands at 56 k-points): 61 to 62 s each on 16 vCPUs (Intel Xeon).", "BoltzTraP2, band interpolation and Boltzmann transport, 3 runs (18 atoms, 16 bands): from 26 s to 39 s (both of those: 150 irreducible k-points) on 4 vCPUs (AMD EPYC), summing to 92 s.", "BoltzTraP2, band interpolation and search for valleys (18 atoms, 16 bands, 44 irreducible k-points): 3 s on 4 vCPUs (AMD EPYC).", "Together these used 5.1 vCPU-hours."]}}